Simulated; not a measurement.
{"formula": "Zn0.629Sn0.371Se", "space_group": "F-43m", "property": "random alloy", "of": {"alloy": "Zn1-xSnxSe", "x": 0.371}, "method": {"name": "r²SCAN on a special quasirandom cell of 70 atoms, at 0 K and without the entropy of mixing; the gap is HSE06's without spin–orbit coupling, self-consistent on one k-point, plus what a dense mesh adds in the end members, and with degenerate band edges averaged", "program": "The DFT code, and icet 4.0 for the arrangement", "known_error": "In our tests on 14 alloys of tetrahedral semiconductors, the gap (with spin–orbit coupling, where that was calculated) was on average 0.2 eV narrower than the measured one (mostly at low temperature); and six alloys' interaction parameters lay on average 0.03 eV from those fitted to phase diagrams, usually above."}, "notes": ["The distances are means over each shared site's 4 nearest atoms in the structure that is given, and leave out any bond that the cell has formed since."], "caution": "Some of these results are doubtful; see the notes after them.", "values": {"band_gap_eV": 1.55, "band_gap_with_spin_orbit_eV": null, "gap_type": null, "bowing_at_this_x_eV": null, "end_members_gaps_in_this_structure_eV": {"ZnSe": 2.42, "SnSe": 0.3}, "mixing_energy_meV_per_atom": 2.9, "interaction_parameter_eV_per_shared_site": 0.025, "formation_energy_eV_per_atom": -0.575, "density_g_per_cm3": 5.28, "volume_Å3_per_atom": 25.81, "volume_above_vegards_law_percent": -7.0, "mean_lengths_of_the_given_structures_bonds_Å": {"Zn–Se": 2.48, "Sn–Se": 2.96}}, "structure": {"cell": {"a": 5.915}, "sites": [[{"Zn": 0.629, "Sn": 0.371}, "4a", 0, 0, 0], ["Se", "4c", 0.25, 0.25, 0.25]], "relaxed_in": "r²SCAN", "starting_structure": "one between the relaxed ZnSe and SnSe, both begun in the structure of ZnSe, which is a measured one from the Crystallography Open Database"}, "ground_state": {"method": "r²SCAN", "program": "dft", "energy_above_hull_meV_per_atom": 129}, "notes_on_the_results": {"notes": ["The cell didn't keep the structure that is given, since its atoms moved up to 2.2 Å from their sites, so its values are those of a distorted form.", "The valence top has only 7% of its weight at Γ and the conduction bottom has only 25% of its weight at Γ, unlike an end member's, so the gap counts as neither direct nor indirect. It may be narrower in a larger cell.", "The gap with spin–orbit coupling has no value, since the valence top's levels lie 0.23 eV apart in this cell, and the coupling moves them differently. Taken as it stands, the coupling's change of −0.08 eV would give 1.47 eV.", "The bowing has no value, since a band edge is unlike the end members'. Taken as they stand, the gaps would give 7.16 eV.", "That figure is of the gap at Γ, which is 2.42 eV in ZnSe and 4.58 in SnSe.", "By a learned potential, SnSe would distort in this structure and gain 182 meV per atom. Its energy and volume leave that out, while the alloy's cell was free to distort, so the mixing energy may be too low, and the departure from Vegard's law may be the distortion's.", "Among measured and predicted phases the hull is of ZnSe (F-43m) and SnSe (Pnma), and lies 126 meV per atom below the end members in this structure, from which the mixing energy is taken.", "The structure is the supercell's average, in ZnSe's symmetry, and the atoms lie up to 2.22 Å from its sites. A learned potential took the relaxation's first steps, and DFT finished it.", "The formation energy is relative to grey Sn, hcp Zn and trigonal Se."]}, "run_times": {"this_property": ["r²SCAN single point, 3 runs (2 atoms): from 5 s (6×6×6 k-mesh, spin-polarised) to 9 s (280 k-points) on 4 vCPUs, summing to 19 s.", "r²SCAN relaxation (2 atoms, 6×6×6 k-mesh, 4 steps): 4 s on 4 vCPUs (Intel Xeon).", "r²SCAN single point with band energies, 3 runs (2 atoms): from 4 s (6×6×6 k-mesh, bands at 51 k-points) to 5 s (35 k-points, bands at 3 k-points) on 4 vCPUs, summing to 13 s.", "The learned potential PET-MAD, first guess at the structure, which DFT may not use (2 atoms): 14 s on 4 vCPUs (AMD EPYC).", "r²SCAN single point, 5 runs (2 atoms): from 2 s (6×6×6 k-mesh, light settings) to 5 s (280 k-points) on 4 vCPUs (AMD EPYC), summing to 16 s.", "r²SCAN relaxation, 5 runs (2 atoms): from 4 s (5×5×5 k-mesh, 2 steps) to 8 s (14×14×14 k-mesh, 4 steps) on 4 vCPUs (AMD EPYC), summing to 27 s.", "r²SCAN relaxation (70 atoms, 2×2×2 k-mesh, 7 steps): 2.9 min on 16 vCPUs (Intel Xeon).", "r²SCAN single point with band energies, 5 runs (2 atoms): from 3 s (8×8×8 k-mesh, bands at 13 k-points) to 6 s (8×8×8 k-mesh, bands at 333 k-points) on 4 vCPUs (AMD EPYC), summing to 20 s.", "r²SCAN single point with band energies (70 atoms, 1 k-point, bands at 4 k-points): 13 s on 16 vCPUs (AMD EPYC).", "The learned potential PET-MAD, relaxations of the shaken end members, with the choice of their supercell (70 atoms): 1.8 min on 4 vCPUs (Intel Xeon).", "HSE06 single point with band energies, 2 runs (2 atoms, bands at 3 k-points): 9 s (35 k-points) and 11 s (6×6×6 k-mesh) on 16 vCPUs (AMD EPYC).", "HSE06 single point with band energies, 2 runs (2 atoms, bands at 3 k-points): 7 s (6×6×6 k-mesh) and 15 s (35 k-points) on 16 vCPUs.", "icet and the learned potential PET-MAD, search for a special quasirandom structure, and its relaxation to start DFT from (70 atoms): 73 s on 4 vCPUs (Intel Xeon).", "r²SCAN+SOC single point with band energies (2 atoms, 35 k-points, bands at 3 k-points): 8 s on 4 vCPUs (AMD EPYC).", "r²SCAN+SOC single point with band energies (2 atoms, 35 k-points, bands at 3 k-points): 5 s on 4 vCPUs (AMD EPYC).", "r²SCAN+SOC single point with band energies (70 atoms, 1 k-point, bands at 1 k-point): 62 s on 16 vCPUs (AMD EPYC).", "HSE06 single point with unfolded bands (70 atoms, 1 k-point, bands at 2 k-points): 16 min on 16 vCPUs (AMD EPYC).", "Together these used 6.0 vCPU-hours.", "Its runs, timed or not, include those on its pure end members."]}}